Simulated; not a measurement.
{"formula": "La2Au3InGe4", "space_group": "P-4m2", "property": "Bader charges", "method": {"name": "r²SCAN, with Bader's analysis of the density", "program": "our DFT code", "known_error": "In our tests on over 100 crystals, our DFT code's and VASP's mean charges of an element differed by 0.01 e in the median, and by about 0.3 e at most, in perchlorates, where our DFT code's match a calculation with all the electrons."}, "notes": ["Sites are numbered by element in the order of the structure's list, and are given only where an element's atoms differ by 0.05 e or more.", "A Bader charge is not an oxidation state: in a salt it's usually smaller, and in an alloy it also counts how the atoms share the space.", "Our own script averages the atoms' charges, and gives any maximum of the density on a bond between two like atoms of a non-metal or metalloid to those atoms.", "Electrons between the atoms, as in an electride, count as an atom's unless the density has a maximum there.", "The values leave out spin–orbit coupling."], "values": {"mean_charges_e": {"La": 1.61, "Au": -0.98, "In": 0.25, "Ge": -0.14}, "charges_of_unlike_sites_e": {"Au1": -0.87, "Au2": -1.03, "Ge1": 0.04, "Ge2": 0.05, "Ge3": -0.32}, "mean_basin_volumes_Å3": {"La": 23.2, "Au": 24.5, "In": 21.1, "Ge": 19.3}}, "structure": {"cell": {"a": 4.541, "c": 10.577}, "sites": [["La", "2g", 0, 0.5, 0.2614], ["Au", "1a", 0, 0, 0], ["Au", "2g", 0, 0.5, 0.6213], ["In", "1b", 0.5, 0.5, 0], ["Ge", "1c", 0.5, 0.5, 0.5], ["Ge", "1d", 0, 0, 0.5], ["Ge", "2g", 0, 0.5, 0.857]], "relaxed_in": "r²SCAN", "starting_structure": "a calculated one from the Alexandria database"}, "ground_state": {"method": "r²SCAN", "program": "our DFT code", "energy_above_hull_meV_per_atom": 71, "magnetic_order": "none"}, "run_times": {"this_property": ["Our DFT code, r²SCAN single point with Bader charges (10 atoms, 384 k-points): 42 s on 4 vCPUs (AMD EPYC)."]}}